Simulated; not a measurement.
{"formula": "LaTa(PO4)2(SO4)", "space_group": "Cc", "property": "spin–orbit splittings at the band edges", "method": {"name": "r²SCAN with spin–orbit coupling", "program": "dft", "known_error": "In our tests on 11 semiconductors with no atom heavier than tellurium, r²SCAN's split-off energies were typically 5% under the measured ones (in Carrier and Wei, arXiv:cond-mat/0403409), while its gaps are usually too narrow, and its spin splittings have had only one test against measurement (Sakano et al., arXiv:1205.3005)."}, "notes": ["The bands, and so the gap, were made self-consistent with spin–orbit coupling, with no atom moved.", "Coordinates of k are in the reciprocal axes of the conventional cell.", "The remaining notes are on the crystal's structure and ground state.", "In a wide-gap oxide of Ti, V, Nb, Ta, Mo or W, the gap in r²SCAN is typically 0 to 15% below the measured edge of absorption, by our tests."], "caution": "The crystal's structure or ground state is in some doubt; see the notes after the results.", "structure": {"cell": {"a": 16.023, "b": 9.001, "c": 9.28, "beta": 126.73}, "sites": [["La", "4a", -0.0049, 0.2486, 0.0025], ["Ta", "4a", 0.2204, 0.26, 0.7788], ["P", "4a", 0.1443, 0.4772, 0.4327], ["P", "4a", 0.4701, 0.3444, 0.0876], ["S", "4a", 0.241, 0.0682, 0.1189], ["O", "4a", 0.0643, 0.438, 0.9315], ["O", "4a", 0.0685, 0.2405, 0.6295], ["O", "4a", 0.103, 0.3611, 0.2898], ["O", "4a", 0.1711, 0.1604, 0.1301], ["O", "4a", 0.2174, 0.4113, 0.9232], ["O", "4a", 0.2191, 0.3985, 0.6221], ["O", "4a", 0.218, 0.0929, 0.6235], ["O", "4a", 0.2239, 0.0906, 0.9427], ["O", "4a", 0.3489, 0.0962, 0.2677], ["O", "4a", 0.3718, 0.252, 0.9364], ["O", "4a", 0.4643, 0.5037, 0.5153], ["O", "4a", 0.4729, 0.3467, 0.2514]], "relaxed_in": "r²SCAN", "starting_structure": "a calculated one from the Materials Project"}, "values": {"r²SCAN_gap_without_the_coupling_eV": 3.65, "r²SCAN_gap_with_the_coupling_eV": 3.59, "valence_top_at": "zone-boundary point k = (1, 0, 0)", "conduction_bottom_at": "near k = (0.06, 0.06, 0)", "valence_spin_splitting_meV": 0, "valence_spin_splitting_coefficient_α_eV_Å": "under 0.05", "conduction_spin_splitting_meV": 3, "conduction_spin_splitting_coefficient_α_eV_Å": "under 0.05"}, "ground_state": {"method": "r²SCAN", "program": "dft", "energy_above_hull_meV_per_atom": 65, "magnetic_order": "none"}, "notes_on_the_results": {"notes": ["Without the coupling, neither edge is a threefold level that lies clear of the other bands, so no split-off energy is given.", "Spins at the valence edge: the band's two branches lie within 1 meV of each other. Near the zone-boundary point k = (1, 0, 0) they have no splitting that is linear in k, or one with a coefficient under 0.05 eV Å. The fit gives about 0.007, which is too small to be resolved here.", "Spins at the conduction edge: the band's two branches lie 3.4 meV apart. The edge lies 0.047 Å⁻¹ from Γ, where time reversal makes them meet, and under 1 meV lower than the band there. Near Γ they have no splitting that is linear in k, or one with a coefficient under 0.05 eV Å. The fit gives about 0.043, which is too small to be resolved here.", "The remaining notes are on the crystal's structure and ground state.", "The crystal's relaxation moved far from the starting structure."]}, "run_times": {"this_property": ["r²SCAN+SOC single point with band energies (34 atoms, 16 k-points, with a search for the band edges over many further k-points): 3.8 min on 16 vCPUs (Intel Xeon)."]}}